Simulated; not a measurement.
{"formula": "PdSn2", "space_group": "I4_1/acd", "property": "plasma frequency and Fermi velocity", "method": {"name": "r²SCAN", "program": "The DFT code and BoltzTraP2 26.3.1", "known_error": "In our tests on 28 metals, its plasma frequencies missed the measured ones by 13% in the median and were mostly too high, most of all in the magnets Fe and FeSn, at 1.7 and 2.6 times the measured."}, "notes": ["BoltzTraP2 interpolated the bands from 712 irreducible k-points. The sums over the Fermi surface are at 300 K, without spin–orbit coupling. The plasma frequency is Drude's, unscreened. All electrons are taken to have one mean free path λ, which isn't calculated. Correlations that make electrons heavier are left out.", "The remaining notes are on the crystal's structure and ground state.", "A real form can lie above another if it is made at high pressure or temperature. DFT can also misrank two forms, as r²SCAN puts rutile above anatase, and hcp Co above bcc."], "values": {"plasma_frequency_eV": 4.92, "rms_fermi_velocity_1e5_m_per_s": 7.87, "resistivity_times_mean_free_path_1e-16_ohm_m2": 16.9, "lowest_plasma_frequency_eV": 3.69, "highest_plasma_frequency_eV": 5.44, "resistivity_times_mean_free_path_along_best_axis_1e-16_ohm_m2": 14.3, "resistivity_times_mean_free_path_along_worst_axis_1e-16_ohm_m2": 27.0}, "structure": {"origin_choice": 2, "cell": {"a": 6.532, "c": 24.562}, "sites": [["Pd", "16d", 0, 0.25, 0.3166], ["Sn", "16e", 0.2509, 0, 0.25], ["Sn", "16f", 0.1589, 0.4089, 0.125]], "relaxed_in": "r²SCAN", "starting_structure": "a measured one from the Crystallography Open Database"}, "ground_state": {"method": "r²SCAN", "program": "dft", "energy_above_hull_meV_per_atom": 7, "magnetic_order": "none"}, "notes_on_the_results": {"notes": ["The plasma frequency is 5.44 eV in the ab plane and 3.69 along c, with a root mean square of 4.92.", "The resistivity times λ is 14.3 × 10⁻¹⁶ Ω m² in the ab plane and 27.0 along c, with a harmonic mean of 16.9.", "The remaining notes are on the crystal's structure and ground state.", "The crystal lies 7 meV per atom above another structure of this formula, one built by analogy with a form of PtSn₂, in space group Fm-3m."]}, "run_times": {"this_property": ["r²SCAN single point with band energies, 10 runs (24 atoms, 100 k-points): from 19 s (bands at 20 k-points) to 4.3 min (bands at 356 k-points) on 16 vCPUs, summing to 22 min.", "BoltzTraP2, band interpolation and Boltzmann transport, 5 runs (24 atoms, 11 bands): from 5 s (20 irreducible k-points) to 12 s (712 irreducible k-points) on 4 vCPUs (AMD EPYC), summing to 41 s.", "Together these used 6.0 vCPU-hours."]}}